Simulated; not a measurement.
{"formula": "K2AgP", "space_group": "Cmcm", "property": "electric field gradients and quadrupole couplings", "method": {"name": "r²SCAN+rVV10", "program": "dft", "known_error": "In our tests on 74 crystals, 83 quadrupole couplings of various elements lay typically 10% from the measured ones, and within 25% four times in five, though small ones can be far off."}, "notes": ["The gradients are for atoms at rest. Vzz is the tensor's principal value of largest size. A coupling is the size of eQVzz/h, for the isotope's tabulated quadrupole moment Q (Stone, IAEA, INDC(NDS)-0833, 2021).", "The remaining notes are on the crystal's structure and ground state.", "The gap in r²SCAN+rVV10 is typically 20 to 30% too narrow, by our tests."], "structure": {"cell": {"a": 9.729, "b": 7.679, "c": 5.873}, "sites": [["K", "8g", 0.1704, 0.3605, 0.25], ["Ag", "4a", 0, 0, 0], ["P", "4c", 0, 0.7458, 0.25]], "relaxed_in": "r²SCAN+rVV10", "starting_structure": "a measured one from the Crystallography Open Database"}, "values": {"sites": {"K": {"Vzz_1e21_V_per_m2": -1.28, "asymmetry": 0.1, "Vzz_axis": "towards a neighbouring P", "isotope": "39K", "quadrupole_coupling_size_MHz": 1.86, "highest_NQR_line_MHz": 0.931}, "Ag": {"Vzz_1e21_V_per_m2": -22.8, "asymmetry": 0.19}, "P": {"Vzz_1e21_V_per_m2": -2.58, "asymmetry": 0.51}}}, "ground_state": {"method": "r²SCAN+rVV10", "program": "dft", "energy_above_hull_meV_per_atom": 0, "magnetic_order": "none"}, "notes_on_the_results": {"notes": ["Among the atoms of K, Vzz lies along 2 different directions."]}, "run_times": {"this_property": ["r²SCAN+rVV10 single point with electric field gradients (8 atoms, 180 k-points): 8 s on 4 vCPUs (AMD EPYC)."]}}